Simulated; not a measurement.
{"material": "amorphous Sb₂₀Ge₁₉S₄₅Te₁₆", "family": "infrared chalcogenide glasses", "design": {"base": "S", "second": "Te", "second_percent": 16, "third": "Sb", "third_percent": 20, "fourth": "Ge", "fourth_percent": 19}, "nominal_atomic_percent": {"Ge": 19.0, "S": 45.0, "Sb": 20.0, "Te": 16.0}, "method": "One cell of this glass, which learned potentials quenched from the melt and DFT then relaxed. One cell's values scatter about the glass's. The melts were cooled under a load, which was chosen to bring six trial glasses near their measured densities. So fast a quench leaves more disorder than a real glass has, and the composition may really crystallise or unmix. VASP then calculated the cells in r²SCAN+rVV10 at one k-point, without spin. A cell counts as relaxed if no force is over 0.15 eV/Å. A learned potential proposes how the ions follow a strain or a field, and directions in which it slides are pinned. That can leave one cell's modulus a fifth too high. The moduli are Voigt's averages, an upper bound. Neighbours are counted within 0.4 Å of the sum of their covalent radii but not across four-membered rings, and their means are over the atoms. The mean bond length averages each kind of bond's median. The formation energy is from the elements' crystals and molecules, whose runs had their own cutoff and k-meshes, with no correction. The electrons' responses are plain r²SCAN's. The spectrum is of independent electrons on a finer mesh, with the empty bands raised by HSE06's shift. Tauc's line is fitted where α is 100,000 to 400,000 per cm. The index is at 1550 nm, from that spectrum alone. The index leaves out the defects' absorption, below the Tauc gap or under 0.25 eV in r²SCAN. A nearly gapless cell's index can be a fifth from the others'.", "check_against_measurements": {"summary": "Against measurements on chalcogenide films and glasses, this method's mean error, and its root-mean-square error in a change, were: density 3% low and 4% (32 cases, and 1 with no value); Young's modulus 14% low and 20% (32 cases); index 7% high and 11% (18 cases); dielectric constant κ 4% high and 24% (8 cases, and 2 with no value); Tauc gap 22% low and 29% (27 cases). Over amorphous materials of all sorts, they were 1% high and 2% for 50 bond lengths, and 1% high and 13% for 53 coordination numbers. Between like materials the Tauc gap did no better than predicting no change. There were too few cases to judge dielectric constant κ. No formation energy or thermal conductivity was compared.", "properties": {"density": {"bar": "met", "least_change_taken_as_resolved": "10%"}, "Young's modulus": {"bar": "missed, with an error in a change of 20%, against a bar of 13% and 44% for predicting no change", "least_change_taken_as_resolved": "22%"}, "refractive index": {"bar": "missed, with an error in a change of 11%, against a bar of 3.5% and 22% for predicting no change", "least_change_taken_as_resolved": "13%"}, "mean bond length": {"bar": "missed, with an error in a change of 2.7% among films, against a bar of 2% and 22% for predicting no change", "least_change_taken_as_resolved": "4%"}, "mean coordination number": {"bar": "missed, with an error in a change of 13% (15% among films), against a bar of 10% and 69% for predicting no change", "least_change_taken_as_resolved": "17%"}}, "failed": {"Tauc gap, between like materials": "an error in a change of 29%, against a bar of 9% and 24% for predicting no change"}}, "atoms_in_the_cell": {"Ge": 19, "S": 45, "Sb": 20, "Te": 16}, "density_g_per_cm3": 4.067, "youngs_modulus_gpa": 18.258, "mean_coordination": 2.64, "mean_bond_length_angstrom": 2.468, "formation_energy_ev_per_atom": -0.178, "static_dielectric_constant": 15.861, "refractive_index": 2.825, "tauc_gap_ev": 1.407, "bulk_modulus_gpa": 14.984, "shear_modulus_gpa": 7.039, "electronic_dielectric_constant": 7.624, "hse06_gap_between_levels_at_gamma_ev": 1.455, "failures": [], "structure_from_the_learned_potential": {"cubic_cell_side_angstrom": 14.321, "positions_angstrom": {"Ge": [[12.415, 13.752, 13.842], [14.253, 7.574, 6.236], [7.894, 12.148, 4.484], [4.75, 10.28, 0.623], [9.853, 1.485, 14.245], [6.185, 7.083, 1.165], [14.083, 7.98, 11.664], [5.066, 14.127, 3.961], [3.678, 12.768, 12.682], [13.406, 8.431, 2.958], [0.409, 5.841, 9.156], [13.124, 6.171, 0.216], [2.626, 13.14, 6.296], [13.499, 2.135, 0.814], [1.853, 7.773, 8.969], [9.132, 3.291, 11.193], [7.813, 4.238, 0.19], [13.817, 11.101, 0.816], [2.308, 11.971, 2.54]], "S": [[12.126, 9.655, 1.663], [7.963, 7.646, 14.26], [2.391, 5.1, 0.34], [4.848, 13.27, 6.005], [1.714, 8.821, 10.934], [8.238, 4.953, 12.425], [1.294, 6.175, 5.184], [1.739, 13.549, 11.966], [7.703, 2.003, 0.265], [1.576, 3.999, 9.259], [5.203, 12.638, 11.039], [11.112, 2.143, 1.646], [4.381, 8.04, 0.327], [5.774, 4.91, 0.781], [13.383, 12.247, 7.452], [1.562, 11.849, 4.832], [4.795, 2.842, 8.168], [13.08, 6.249, 2.448], [12.454, 9.219, 10.773], [3.202, 14.251, 2.774], [7.477, 6.825, 6.82], [9.95, 13.571, 0.074], [3.032, 10.85, 13.608], [13.744, 5.85, 11.133], [1.192, 9.071, 2.812], [7.501, 2.057, 10.335], [9.206, 4.769, 1.843], [6.726, 13.114, 2.823], [13.162, 6.11, 7.573], [8.216, 13.902, 5.908], [5.77, 1.922, 4.078], [11.088, 6.553, 13.686], [4.265, 10.744, 2.759], [12.981, 13.262, 1.84], [0.16, 7.844, 13.863], [1.934, 1.706, 14.296], [4.797, 13.953, 14.176], [12.7, 8.683, 5.07], [10.671, 2.05, 12.254], [13.407, 4.073, 13.825], [1.811, 0.921, 6.13], [6.863, 9.431, 10.045], [12.741, 11.614, 13.159], [6.643, 7.928, 3.17], [0.984, 9.134, 7.415]], "Sb": [[3.189, 4.502, 7.292], [2.418, 0.444, 9.918], [5.812, 3.935, 10.128], [8.02, 11.368, 9.108], [10.871, 3.256, 7.178], [11.194, 12.866, 6.575], [0.622, 0.31, 4.099], [6.793, 13.331, 12.825], [10.719, 13.895, 2.652], [8.799, 7.904, 10.158], [12.879, 13.086, 9.726], [9.864, 7.105, 1.431], [2.772, 3.152, 1.776], [8.168, 1.472, 4.347], [10.408, 9.317, 12.214], [1.858, 3.636, 12.715], [2.445, 6.944, 3.087], [8.823, 8.619, 5.785], [7.94, 5.239, 4.986], [4.674, 7.727, 4.774]], "Te": [[14.054, 1.295, 9.64], [7.141, 10.861, 14.085], [4.495, 2.591, 12.178], [9.967, 11.082, 3.421], [8.051, 2.97, 6.818], [12.121, 0.794, 5.069], [10.152, 9.579, 8.174], [10.475, 4.774, 9.558], [0.251, 3.091, 3.261], [10.496, 0.097, 8.832], [10.841, 5.356, 5.266], [4.229, 6.939, 8.423], [2.383, 12.202, 8.657], [4.766, 4.954, 4.625], [9.654, 11.899, 11.334], [6.646, 10.422, 5.979]]}}, "structure_relaxed_by_dft": {"cubic_cell_side_angstrom": 14.391, "positions_angstrom": {"Ge": [[12.425, 13.837, 13.904], [0.045, 7.533, 6.201], [7.931, 12.206, 4.563], [4.749, 10.377, 0.637], [9.867, 1.509, 14.321], [6.257, 7.169, 1.144], [14.149, 7.985, 11.709], [5.038, 14.22, 4.077], [3.642, 12.837, 12.777], [13.515, 8.439, 2.916], [0.492, 5.809, 9.229], [13.205, 6.171, 0.196], [2.565, 13.163, 6.35], [13.638, 2.126, 0.869], [1.885, 7.781, 9.02], [9.149, 3.342, 11.256], [7.835, 4.272, 0.185], [13.844, 11.142, 0.814], [2.327, 12.058, 2.582]], "S": [[12.166, 9.676, 1.692], [8.066, 7.725, 14.338], [2.38, 5.072, 0.299], [4.799, 13.234, 6.062], [1.72, 8.829, 10.99], [8.268, 5.009, 12.495], [1.4, 6.206, 5.05], [1.715, 13.662, 12.052], [7.708, 2.033, 0.256], [1.788, 4.059, 9.476], [5.152, 12.722, 11.118], [11.122, 2.116, 1.679], [4.438, 8.123, 0.313], [5.806, 4.998, 0.754], [13.408, 12.301, 7.494], [1.54, 11.871, 4.87], [4.851, 2.872, 8.177], [13.214, 6.245, 2.429], [12.522, 9.232, 10.805], [3.231, 14.357, 2.827], [7.479, 6.901, 6.824], [9.955, 13.662, 0.068], [2.987, 10.918, 13.721], [13.781, 5.859, 11.154], [1.223, 9.127, 2.667], [7.528, 2.108, 10.364], [9.236, 4.767, 1.842], [6.781, 13.304, 2.94], [13.452, 5.926, 7.495], [8.263, 13.93, 6.021], [5.743, 1.917, 4.387], [11.157, 6.536, 13.75], [4.33, 10.842, 2.784], [12.995, 13.318, 1.877], [0.172, 7.842, 13.907], [1.917, 1.665, 0.089], [4.789, 14.001, 14.282], [12.89, 8.691, 5.062], [10.686, 2.098, 12.326], [13.471, 4.051, 13.915], [1.795, 0.893, 6.187], [6.881, 9.531, 10.106], [12.788, 11.695, 13.225], [6.697, 7.972, 3.172], [0.98, 9.115, 7.455]], "Sb": [[3.196, 4.485, 7.324], [2.437, 0.432, 9.98], [5.792, 3.942, 10.196], [8.099, 11.419, 9.146], [10.928, 3.434, 7.175], [11.249, 12.961, 6.564], [0.589, 0.338, 4.126], [6.765, 13.426, 12.891], [10.747, 14.01, 2.658], [8.819, 8.018, 10.143], [12.962, 13.19, 9.753], [9.945, 7.089, 1.433], [2.809, 3.187, 1.82], [8.14, 1.365, 4.37], [10.485, 9.348, 12.251], [1.868, 3.526, 12.793], [2.515, 7.025, 2.935], [8.896, 8.641, 5.758], [7.939, 5.295, 4.994], [4.671, 7.785, 4.697]], "Te": [[14.157, 1.332, 9.635], [7.117, 10.917, 14.096], [4.528, 2.545, 12.265], [9.981, 11.139, 3.476], [8.115, 3.015, 6.796], [12.174, 0.851, 5.054], [10.212, 9.633, 8.174], [10.557, 4.819, 9.659], [0.265, 3.133, 3.32], [10.521, 0.049, 8.871], [10.848, 5.576, 5.357], [4.256, 6.974, 8.39], [2.316, 12.251, 8.738], [4.784, 5.001, 4.676], [9.732, 11.932, 11.397], [6.686, 10.436, 5.983]]}}, "run_times": ["melt and quench on a learned NEP in LAMMPS, and an anneal on PET-MAD-S 1.6, 6 runs (100 atoms): 692 to 1,463 s each on 4 vCPUs (AMD EPYC, Intel Xeon).", "r²SCAN+rVV10 relaxation in VASP, 6 runs (100 atoms): 647 to 1,716 s each on 16 vCPUs (AMD EPYC, Intel Xeon).", "r²SCAN response to a field in VASP, 4 runs (100 atoms): 1,034 to 3,079 s each on 16 vCPUs (AMD EPYC, Intel Xeon).", "r²SCAN+rVV10 force constants in VASP, 3 runs (100 atoms): 581 to 1,011 s each on 16 vCPUs (AMD EPYC, Intel Xeon).", "r²SCAN+rVV10 elastic constants in VASP, 5 runs (100 atoms): 947 to 1,318 s each on 16 vCPUs (AMD EPYC, Intel Xeon).", "HSE06 levels in VASP, 4 runs (100 atoms): 208 to 229 s each on 16 vCPUs (AMD EPYC).", "r²SCAN optical spectrum in VASP, 4 runs (100 atoms): 644 to 836 s each on 16 vCPUs (AMD EPYC, Intel Xeon).", "r²SCAN+rVV10 force constants in VASP, with no result: 266 s on 16 vCPUs (Intel Xeon).", "r²SCAN+rVV10 elastic constants in VASP, with no result: 1,709 s on 16 vCPUs (AMD EPYC)."]}